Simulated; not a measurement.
{"formula": "Sr2Ta2O7", "space_group": "Cmcm", "property": "spin–orbit splittings at the band edges", "method": {"name": "r²SCAN with spin–orbit coupling", "program": "dft", "known_error": "In our tests on 11 semiconductors with no atom heavier than tellurium, r²SCAN's split-off energies were typically 5% under the measured ones (in Carrier and Wei, arXiv:cond-mat/0403409), while its gaps are usually too narrow, and its spin splittings have had only one test against measurement (Sakano et al., arXiv:1205.3005)."}, "notes": ["The bands, and so the gap, were made self-consistent with spin–orbit coupling, with no atom moved.", "The crystal has an inversion, which with time reversal keeps every level twofold, so no band's spins are split.", "The remaining notes are on the crystal's structure and ground state.", "In a wide-gap oxide of Ti, V, Nb, Ta, Mo or W, the gap in r²SCAN is typically 0 to 15% below the measured edge of absorption, by our tests."], "structure": {"cell": {"a": 3.958, "b": 27.316, "c": 5.702}, "sites": [["Sr", "4c", 0, 0.2865, 0.25], ["Sr", "4c", 0, 0.5533, 0.25], ["Ta", "4c", 0, 0.1597, 0.25], ["Ta", "4c", 0, 0.945, 0.25], ["O", "4a", 0, 0, 0], ["O", "4c", 0, 0.453, 0.25], ["O", "4c", 0, 0.6493, 0.25], ["O", "8f", 0, 0.0992, 0.008], ["O", "8f", 0, 0.2063, 0.0119]], "relaxed_in": "r²SCAN", "starting_structure": "a calculated one from the Materials Project"}, "values": {"r²SCAN_gap_without_the_coupling_eV": 3.48, "r²SCAN_gap_with_the_coupling_eV": 3.44, "valence_top_at": "Γ", "conduction_bottom_at": "Γ", "valence_spin_splitting_meV": 0, "valence_spin_splitting_coefficient_α_eV_Å": 0, "conduction_spin_splitting_meV": 0, "conduction_spin_splitting_coefficient_α_eV_Å": 0}, "measured": ["Measured: band gap 4.5 eV.", "Measured: band gap 4.6 eV.", "Measured: band gap 4.6 eV (powder)."], "ground_state": {"method": "r²SCAN", "program": "dft", "energy_above_hull_meV_per_atom": 0, "magnetic_order": "none"}, "notes_on_the_results": {"notes": ["Without the coupling, neither edge is a threefold level that lies clear of the other bands, so no split-off energy is given."]}, "run_times": {"this_property": ["r²SCAN+SOC single point with band energies (22 atoms, 40 k-points, with a search for the band edges): 8.6 min on 16 vCPUs (AMD EPYC)."]}}